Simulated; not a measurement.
{"property": "capture of carriers at a defect's level", "host": "monoclinic HfO₂", "formula": "HfO2", "space_group": "P2_1/c", "defect": "F on a site of O next to F on a site of O", "symbol": "F_O–F_O", "level": "(+1/0)", "lies_on": "site 2 of O's 2 kinds (3 Hf at a mean 2.08 Å in the crystal) and site 2 of O's 2 kinds (3 Hf at a mean 2.08 Å in the crystal)", "method": "Every value is calculated by DFT, and not measured, in our plane-wave PAW DFT code. Each is under its method's name: the screened hybrid HSE06; DD-r²SCAN, which is r²SCAN with a share of 1/ε∞ = 0.22 of unscreened exact exchange; the middle-range hybrid HISS; or plain r²SCAN, whose gap is too narrow. The cell has 144 sites, on r²SCAN's lattice, with one mean-value k-point and smooth cutoffs centred on 510 eV (HSE06 and HISS) and 570 eV (DD-r²SCAN and r²SCAN). Each charge's start came from a search of many sites, shapes and spins in r²SCAN and HSE06, on an earlier build. HSE06 relaxed those starts. To find two states that a downhill path joins, one charge's structure is then given the other charge and relaxed. Each method relaxed both states at those spins, and followed each along the line through the minima, with closed shells kept unpolarised. Lower electronic states were searched for at both minima's structures, and not at the other points. The points take a looser SCF tolerance than the default, which moved a test's energy by under 0.2 meV. Where the carrier leaves its orbital on the defect, the difference of the two curves is extended as a straight line. Levels have Kumagai and Oba's correction (Phys. Rev. B 89, 195205), and count from that method's own band edges. The ions beyond the cell are added, as a second vibration that a point charge displaces, to the relaxation energies, Huang–Rhys factors, light, barriers and cross-sections. Cross-sections follow Alkauskas, Yan and Van de Walle (Phys. Rev. B 90, 075202), on each method's anharmonic curves. All take HSE06's electron–phonon coupling with the bands within 26 meV of the edge, uncorrected for the cell's charge, and a point charge's Sommerfeld factor at HSE06's harmonic mean mass. That analysis is by our own code. There is no spin–orbit coupling, dispersion term, vibrational entropy or narrowing of the gap by vibrations.", "lab_check": {"result": "This kind missed most of the marks that were set before it was compared with measurements. Only its levels passed. The figures are HSE06's, mostly for Si, Ge and GaN, and no gate oxide or silicon nitride was checked.", "levels": "Passed in HSE06 and DD-r²SCAN, and missed in the other two. 55 of 57 were found, and missed by 0.13 eV on average (10% of the gap), and by up to 0.67. DD-r²SCAN's missed by 0.13, HISS's by 0.18 and r²SCAN's by 0.28. Differences within a host missed by 0.14 eV, which is 90% of their mean size, though those over 0.2 eV had the right sign in 93% of pairs. The only three in oxides (Ga₂O₃ and ZnO) were all about 0.4 eV too shallow (34 to 71% of their depth). HSE06's gaps of GaN and AlN are 8% too narrow, and the other hybrids' 5 to 16% too wide. Oxides' gaps may be further off.", "relaxation_energies": "Missed. 20 were too large by 0.17 eV on average (53% of the measured mean), as an offset and not a factor, and the other hybrids' were larger still. In GaN about 0.07 eV of that comes from how the measured ones are defined. Changes within a host were good to 28%, and those over 0.1 eV had the right sign in 96% of pairs. Ten phonon energies were 37% too low, largely as they leave out the ions beyond the cell.", "light": "Missed. All 16 energies were too low, by 0.45 eV on average (17%; DD-r²SCAN's missed by 12% and HISS's by 11%) and by up to 1.3 in ZnO, though changes over 0.2 eV within a host all had the right sign. Ten widths in GaN were within 11% on average, but their order was unreliable.", "cross_sections": "Missed badly. 30 of 44 got a value. The 16 that release under three times their relaxation energy were off by a median factor of 10, and by up to 10⁵. The other 14 were off by a median factor of about 6,000, and by up to 10¹⁰ or more, nearly all too low, as were all 7 at attractive centres.", "barriers": "Missed. The cross-sections' own had a value for only 11, which missed by 0.02 eV on average, or as much as their size. Of the 16 classical barriers on the curves, 8 were under 0.1 eV, and the rest were 0.12 to 2.3 eV. So a high barrier or a small cross-section here doesn't show that the real capture is slow."}, "known_error": "A random sample, of 69 levels of 25 defects, was repeated in HSE06 in a cell about twice as large, at one k-point. In gaps over 2 eV the levels moved by 0.3% of the gap on average, the relaxation energies by 1.5% of their mean and the barriers by 5% of theirs. In narrower gaps those were 1.3%, 7% and 27%, the last mostly in a few cases. Cross-sections typically moved under twofold, but at worst by over 10⁵ (in Ge). By the later, fuller set of those repeats, about one in nine distances between the minima, and one in seven Huang–Rhys factors, moved by 10% or more. Searching 26 crossings in all coordinates changed their barriers by about 20% of their mean, and lowered 5 by over 0.1 eV. In a small cell, VASP's HSE06 repeated 172 sums of the two relaxation energies to 0.3% of their mean in the wider gaps, and to 0.5% in the narrower. In one more it ended in another electronic state, and was 55% higher. A barrier that rests on an extended curve is rough. Searching 61 defects again, with three times the random moves, found a lower state at 7 of their 183 stable charges (4%).", "definitions": "Q is the mass-weighted distance along the straight line from the higher charge's minimum (x = 0) to the lower's (x = 1). A charge's relaxation energy is its energy at the other's structure above its own minimum. Its phonon energy is from the cell's curvature along Q about that minimum, and its Huang–Rhys factor counts the phonons in its relaxation. A barrier on the curves is the least classical energy at which the two states meet, with the carrier at its band's edge. Tunnelling or a crossing off the line can make a real activation energy far lower, and a repulsive centre's field adds to it. Marcus's is (released − λ)²/4λ, for the mean relaxation energy λ, where the two are within twofold. A capture is inverted if it releases more than the final charge's relaxation energy. Light's energies are vertical ones, between the level and that band's edge. They're given where they lie in the gap and both charges keep the carrier on the defect, and don't show that it glows. A width is at half height, for a Gaussian. It takes one vibration along the line for all those in the cell, and so is narrower than they would give wherever soft and stiff ones both take part. A cross-section is for direct capture by many phonons alone, into one final structure, and is the coefficient over √(3kT/m), with the density-of-states mass. It leaves out capture through excited or hydrogen-like states, other vibrations, Auger capture and light, so a real one can be far larger. The carrier is taken to be in its band, though many oxides trap holes by themselves. A host's atom between the sites, with an empty site beside it, has sometimes just swung aside by about 1 Å, with its bonds whole. A small v is a vacancy.", "notes_with_values_in_HSE06_unless_they_name_another_method": ["In this host HSE06 traps a hole with no defect, about 0.11 eV from its band's edge. So a defect binds one only by as much as its level is deeper than that.", "Some of these results are doubtful; see the notes after them."], "band_gap_eV": {"HSE06": 5.72, "DD-r²SCAN": 6.58, "HISS": 6.58, "r²SCAN": 4.59}, "level_above_valence_band_eV": {"HSE06": 4.7, "DD-r²SCAN": 5.2, "HISS": 5.35, "r²SCAN": 3.94}, "distance_between_the_minima_u½Å": {"HSE06": 4.37, "DD-r²SCAN": 4.32, "HISS": 4.36, "r²SCAN": 4.23}, "longest_move_of_an_atom_Å": {"HSE06": 0.39, "DD-r²SCAN": 0.37, "HISS": 0.38, "r²SCAN": 0.37}, "part_of_each_relaxation_energy_from_ions_beyond_the_cell_eV": 0.28, "states": [{"charge": 1, "net_spin_μB": 1, "structure_in_HSE06": "One F lies 0.48 Å from a 3-fold site of O, with 3 Hf at 2.15 to 2.39 Å, 1 F at 2.34 Å and 5 O at 2.55 to 2.73 Å. One F lies between the sites, with 3 Hf at 2.16 to 2.59 Å, 1 F at 2.34 Å and 4 O at 2.55 to 2.80 Å. A 3-fold site of O is empty, 3.23 Å from the F and 1.23 Å from the F. Those two atoms are 2.34 Å apart.", "relaxation_energy_eV": {"HSE06": 1.33, "DD-r²SCAN": 1.36, "HISS": 1.41, "r²SCAN": 1.23}, "phonon_energy_meV": {"HSE06": 22, "DD-r²SCAN": 22, "HISS": 23, "r²SCAN": 21}, "Huang_Rhys_factor": {"HSE06": 52.0, "DD-r²SCAN": 52.0, "HISS": 54.0, "r²SCAN": 49.0}}, {"charge": 0, "net_spin_μB": 0, "structure_in_HSE06": "One F lies 0.68 Å from a 3-fold site of O, with 3 Hf at 2.15 to 2.59 Å, 1 F at 2.27 Å and 5 O at 2.50 to 2.73 Å. One F lies between the sites, with 3 Hf at 2.21 to 2.30 Å, 1 F at 2.27 Å and 5 O at 2.55 to 2.78 Å. A 3-fold site of O is empty, 3.43 Å from the F and 1.60 Å from the F. Those two atoms are 2.27 Å apart.", "relaxation_energy_eV": {"HSE06": 1.1, "DD-r²SCAN": 1.14, "HISS": 1.21, "r²SCAN": 0.92}, "phonon_energy_meV": {"HSE06": 22, "DD-r²SCAN": 22, "HISS": 23, "r²SCAN": 21}, "Huang_Rhys_factor": {"HSE06": 41.0, "DD-r²SCAN": 42.0, "HISS": 44.0, "r²SCAN": 34.0}}], "electron_capture": {"reaction": "F_O–F_O(+1) + e⁻ → F_O–F_O(0)", "centre": "attractive", "energy_released_eV": {"HSE06": 1.02, "DD-r²SCAN": 1.38, "HISS": 1.23, "r²SCAN": 0.64}, "barrier_rests_on_an_extended_curve_in": "DD-r²SCAN", "barrier_on_the_curves_eV": {"HSE06": 0.0, "DD-r²SCAN": 0.02, "HISS": 0.0, "r²SCAN": 0.03}, "Marcus's_barrier_eV": {"HSE06": 0.01, "DD-r²SCAN": 0.0, "HISS": 0.0, "r²SCAN": 0.04}, "emitted_light_eV": {"DD-r²SCAN": 0.24}, "absorbed_light_that_frees_the_carrier_eV": {"HSE06": 2.36, "DD-r²SCAN": 2.73, "HISS": 2.64, "r²SCAN": 1.87}, "doubts_on_the_cross_section": "The coupling along the line is very weak, as it is where symmetry forbids it, so other vibrations, or a band just past the edge, may carry the capture. An attractive centre often captures much faster through its hydrogen-like states.", "direct_multiphonon_cross_section_at_300_K_cm²": {"HSE06": 7.6e-15, "DD-r²SCAN": 5e-15, "HISS": 7.8e-15, "r²SCAN": 2.8e-15}, "its_range_among_the_hybrids_in_decades": 0.2, "in_HSE06": {"coupling_eV_per_u½Å": 0.0037, "coupling_taken_at": "F_O–F_O(0)", "Sommerfeld_factor_at_300_K": 10.0, "coefficient_at_300_K_cm³_per_s": 7.1e-08, "cross_section_cm²": {"150 K": 1.8e-14, "450 K": 4.4e-15}, "its_activation_energy_near_300_K_eV": -0.03}}, "hole_capture": {"reaction": "F_O–F_O(0) + h⁺ → F_O–F_O(+1)", "centre": "neutral", "energy_released_eV": {"HSE06": 4.7, "DD-r²SCAN": 5.2, "HISS": 5.35, "r²SCAN": 3.94}, "barrier_on_the_curves_eV": {"HSE06": "over 2.5", "DD-r²SCAN": "over 2.5", "HISS": "over 2.5"}, "Marcus's_barrier_eV": {"HSE06": 2.49, "DD-r²SCAN": "over 2.5", "HISS": "over 2.5", "r²SCAN": 1.91}, "emitted_light_eV": {"HSE06": 3.36, "DD-r²SCAN": 3.85, "HISS": 3.94, "r²SCAN": 2.71}, "its_width_at_0_K_eV": {"HSE06": 0.51, "DD-r²SCAN": 0.51, "HISS": 0.52, "r²SCAN": 0.5}, "absorbed_light_that_frees_the_carrier_eV": {"DD-r²SCAN": 6.34, "HISS": 6.56}, "doubts_on_the_cross_section": "In HSE06 the capture releases over three times its relaxation energy, where one vibration gives far too little, and other routes usually take over. The coupling along the line is very weak, as it is where symmetry forbids it, so other vibrations, or a band just past the edge, may carry the capture.", "direct_multiphonon_cross_section_at_300_K_cm²": {"HSE06": "under 1e-24", "DD-r²SCAN": "under 1e-24", "HISS": "under 1e-24", "r²SCAN": "under 1e-24"}, "in_HSE06": {"coupling_eV_per_u½Å": 0.0008, "coupling_taken_at": "F_O–F_O(+1)", "Sommerfeld_factor_at_300_K": 1.0}}, "agreement_between_methods": {"the_level_lies": {"in the gap's upper half": "HSE06, DD-r²SCAN, HISS and r²SCAN"}, "the_lower_barrier_on_the_curves_is": {"the electron's": "HSE06, DD-r²SCAN, HISS and r²SCAN"}, "the_electron's_capture_is": {"not inverted": "HSE06 and r²SCAN", "inverted": "DD-r²SCAN and HISS"}, "the_hole's_capture_is": {"inverted": "HSE06, DD-r²SCAN, HISS and r²SCAN"}, "range_of_λ_among_the_hybrids_as_percent_of_its_mean": 8}, "atoms_in_HSE06": {"orbital_that_takes_the_carrier": "By Löwdin's projections at x = 0.5 and one k-point, which can make like atoms differ, it has 27% on Hf5 (mostly d), 26% on Hf1 (mostly d) and 22% on Hf2 (mostly d), and 3% on the half of the atoms that is furthest from the defect.", "bonds_and_near_distances_that_change_most_Å_from_+1_to_0": ["Hf4–F2 2.589 → 2.276", "O8–Hf2 2.139 → 2.378", "Hf2–F1 2.392 → 2.588", "Hf1–O9 2.258 → 2.423", "Hf1–Hf5 3.36 → 3.20", "Hf1–O10 2.155 → 2.256", "O8–Hf6 2.273 → 2.212"], "columns": "atom | place at x = 0, in Å from the defect's middle | move to x = 1, in Å | moments at x = 0 and 1, in μB | Bader charges likewise", "nearest_atoms": ["F1 | -0.29 -0.87 1.59 | -0.07 -0.10 0.16 | 0.00 0.00 | -0.81 -0.81", "F2 | 0.01 0.59 -0.21 | 0.06 0.02 0.39 | 0.07 0.00 | -0.87 -0.84", "Hf1 | 1.97 1.35 -1.10 | -0.13 -0.09 -0.03 | 0.23 0.00 | 2.64 2.45", "Hf2 | -0.94 -1.30 -0.67 | 0.08 0.14 -0.11 | 0.16 0.00 | 2.70 2.46", "Hf3 | 1.68 -1.72 1.55 | -0.03 0.00 0.01 | 0.00 0.00 | 2.78 2.78", "Hf4 | -1.34 1.01 1.95 | 0.04 -0.01 -0.01 | 0.01 0.00 | 2.80 2.81", "Hf5 | -0.47 0.94 -3.37 | 0.03 -0.05 0.03 | 0.27 0.00 | 2.50 2.25", "O1 | -1.88 -0.18 -2.26 | -0.09 0.01 -0.05 | 0.02 0.00 | -1.43 -1.42", "O2 | 1.24 1.97 -2.96 | 0.01 0.00 -0.04 | 0.03 0.00 | -1.39 -1.37", "O3 | 0.90 2.96 -0.44 | -0.01 -0.02 0.00 | 0.00 0.00 | -1.35 -1.35", "O4 | 0.47 -3.24 2.19 | 0.03 -0.05 -0.01 | 0.00 0.00 | -1.35 -1.35", "O5 | -2.41 -0.13 0.35 | 0.04 0.00 -0.04 | 0.00 0.00 | -1.40 -1.40", "O6 | -0.60 0.32 3.85 | -0.01 0.03 0.03 | 0.00 0.00 | -1.35 -1.35", "O7 | 0.85 -2.21 -0.35 | -0.01 0.00 0.02 | 0.02 0.00 | -1.38 -1.38", "O8 | -1.94 -2.77 0.51 | -0.03 -0.04 0.01 | 0.01 0.00 | -1.40 -1.40", "O9 | 3.14 2.39 0.54 | 0.00 0.02 0.04 | 0.01 0.00 | -1.40 -1.40", "O10 | 3.55 2.46 -2.07 | -0.02 -0.02 0.00 | 0.00 0.00 | -1.40 -1.41", "Hf6 | -3.12 -3.84 -1.11 | 0.03 0.03 0.01 | 0.00 0.00 | 2.77 2.77"]}, "curves_in_HSE06": {"columns": "x | Q in u½Å | the cell's energy in eV above its own minimum, of F_O–F_O(+1) | of F_O–F_O(0). Brackets mark a point that the curve leaves out, as one charge's electrons are changing their state there or before it, and a dash one that wasn't obtained.", "points": ["-1.90 | -8.33 | (3.665) | –", "-1.21 | -5.29 | (1.105) | –", "-0.75 | -3.27 | 0.584 | (1.652)", "-0.37 | -1.60 | 0.143 | (1.311)", "0.00 | 0.00 | 0.000 | 0.815", "0.25 | 1.09 | 0.066 | 0.496", "0.50 | 2.19 | 0.262 | 0.237", "0.75 | 3.28 | 0.589 | 0.063", "1.00 | 4.37 | 1.050 | 0.000", "1.38 | 6.02 | 2.020 | 0.168", "1.70 | 7.44 | 3.149 | 0.623", "2.03 | 8.87 | 4.582 | 1.420", "2.36 | 10.31 | 6.371 | 2.620"]}, "host_crystal": {"primitive_cell_Å": ["5.1136 0.0000 -0.0068", "0.0000 5.1816 0.0000", "-0.8647 0.0000 5.2237"], "supercell_matrix": [[-1, 2, -1], [1, 2, 1], [2, -1, -1]], "nearest_image_Å": 12.4, "means_over_directions_in_r²SCAN": {"optical_permittivity": 4.55, "static_permittivity": 17.6, "mean_longitudinal_optical_phonon_meV": 83}, "masses_of_one_band_and_valley_in_HSE06": {"electron": {"density_of_states": 1.6, "harmonic_mean": 1.3}, "hole": {"density_of_states": 3.1, "harmonic_mean": 2.7}}}, "notes_on_the_results": {"notes_with_values_in_HSE06_unless_they_name_another_method": ["This F_O–F_O(+1) lies 0.37 eV above the lowest that was found at that charge, and so is metastable. The level between the two charges' lowest states is at 5.07 eV from the valence band's edge.", "In F_O–F_O(+1), F has left its site.", "F_O–F_O(+1) is never the lowest charge (a negative U), by at least 0.16 eV: +2 and 0 are equal at 5.23 eV from the valence band's edge.", "In F_O–F_O(0), F has left its site.", "In the search for starts this pair at +1 lay above its separated parts at every Fermi level, so there it isn't bound, and would last only while they can't move."]}, "run_times": ["HSE06 relaxation and search for lower electronic states in our DFT code, 4 runs (144 atoms): 33 to 46 s each on one H100.", "HSE06 in our DFT code: both charges' relaxations, the points of both curves, and the searches for lower electronic states (144 atoms): 261 s on one H100.", "HSE06 relaxation of the perfect supercell, and band edges in the primitive cell, in our DFT code (144 atoms): 19 s on one H200.", "HSE06 electron–phonon couplings with the band edges in our DFT code (144 atoms): 160 s on one H100.", "DD-r²SCAN in our DFT code: both charges' relaxations, the points of both curves, and the searches for lower electronic states (144 atoms): 516 s on one H100.", "DD-r²SCAN relaxation of the perfect supercell, and band edges in the primitive cell, in our DFT code (144 atoms): 26 s on one H200.", "HISS in our DFT code: both charges' relaxations, the points of both curves, and the searches for lower electronic states (144 atoms): 302 s on one H100.", "HISS relaxation of the perfect supercell, and band edges in the primitive cell, in our DFT code (144 atoms): 49 s on one H200.", "r²SCAN in our DFT code: both charges' relaxations, the points of both curves, and the searches for lower electronic states (144 atoms): 2,128 s on 32 vCPUs (AMD EPYC 9755).", "r²SCAN relaxation of the perfect supercell, and band edges in the primitive cell, in our DFT code (144 atoms): 21 s on 32 vCPUs (AMD EPYC)."]}